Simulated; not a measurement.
{"formula": "Ca2CuF8", "space_group": "C2/m", "property": "surface energy and band edges", "of": {"face": "(0 1 0)", "termination": "2 F, with Ca2CuF4 at 1.27 Å beneath it as cut"}, "method": {"name": "r²SCAN on a slab, with HSE06 for the band edges that are marked so", "program": "dft", "known_error": "Magnets with a gap are untested, and on ten faces of other crystals ionisation energies were on average 0.8 eV too low in r²SCAN and 0.4 eV off in HSE06, and up to 1.7 and 1.1 too low."}, "notes": ["The slab was started in the crystal's magnetic order, and no other was tried at the face.", "The moments are sizes, for each element's outermost atoms, however deep those lie. Each is within a sphere whose radius is about 0.4 of its atom's shortest bond, so a change in that bond at the face changes the value by that alone.", "The cut breaks 10.2 Ca–F (2.36 Å) bonds per nm², for the two new faces together.", "The slab's atoms weren't shaken in DFT, so any distortion that orders the orbitals at the face may have been missed. In our tests with a U on six faces whose ions have a choice of orbitals, shaking lowered two surface energies, by 12 and 23%.", "The slab is bare and stoichiometric. A learned potential (PET-OMat) chose its cut and starting positions, from which r²SCAN relaxed it, with its middle held. A reconstruction may have been missed.", "The remaining notes are on the crystal's structure and ground state.", "r²SCAN can choose the wrong magnetic order, or give one to a crystal that really has none."], "caution": "The crystal's structure or ground state is in some doubt; see the notes after the results.", "values": {"surface_energy_J_per_m2": 0.34, "ionisation_energy_eV": 8.93, "electron_affinity_eV": 8.58, "ionisation_energy_hse06_eV": 9.94, "electron_affinity_hse06_eV": 8.43, "gap_at_face_eV": 0.36, "tensile_surface_stress_averaged_over_directions_N_per_m": 0.6, "outer_atoms_move_out_from_slab_middle_A": {"F": -0.06}, "moment_within_spheres_of_topmost_atoms_μB": {"Cu": 0.56}, "their_moment_within_spheres_in_the_crystal_μB": {"Cu": 0.6}}, "structure": {"cell": {"a": 9.458, "b": 7.185, "c": 4.435, "beta": 110.17}, "sites": [["Ca", "4i", 0.3409, 0, 0.6407], ["Cu", "2a", 0, 0, 0], ["F", "4i", 0.1124, 0, 0.7626], ["F", "4i", 0.4082, 0, 0.1903], ["F", "8j", 0.1301, 0.177, 0.2621]], "relaxed_in": "r²SCAN", "starting_structure": "a calculated one from the Alexandria database", "slab": {"atoms": 110, "thickness_A": 18.0, "surface_cell": {"a": 8.87, "b": 9.46, "gamma": 69.8}}}, "ground_state": {"method": "r²SCAN", "program": "dft", "energy_above_hull_meV_per_atom": 40, "magnetic_order": "antiferromagnetic"}, "notes_on_the_results": {"notes": ["The remaining notes are on the crystal's structure and ground state.", "Without a U, the gap in r²SCAN of a compound with moments on an open d shell can be several times too narrow."]}, "run_times": {"this_property": ["The learned potential PET-OMat, first guess at the structure, which DFT may not use (22 atoms): 11 s on 4 vCPUs (AMD EPYC).", "The learned potential PET-OMat, screening and relaxations of candidate slabs, 3 runs (at most 96 atoms): from 1.8 min (1 face) to 11 min (12 faces) on 16 vCPUs (AMD EPYC), summing to 17 min.", "r²SCAN relaxation in a fixed cell, 10 runs (spin-polarised, cell with vacuum): from 83 s (66 atoms, 9 k-points, 6 steps) to 8.4 min (110 atoms, 24 k-points, 4 steps) on 16 vCPUs, summing to 37 min.", "r²SCAN single point, 17 runs (spin-polarised): from 11 s (22 atoms, 140 k-points) to 11 min (110 atoms, 48 k-points, cell with vacuum) on 16 vCPUs, summing to 50 min.", "r²SCAN single point with band energies, 5 runs (spin-polarised): from 14 s (22 atoms, 75 k-points, bands at 1 k-point) to 17 min (110 atoms, 48 k-points, bands at 14 k-points, cell with vacuum) on 16 vCPUs (Intel Xeon), summing to 39 min.", "r²SCAN single point with band energies (22 atoms, 30 k-points, bands at 1 k-point, spin-polarised): 35 s on 4 vCPUs (Intel Xeon).", "HSE06 single point with band energies (22 atoms, 30 k-points, bands at 6 k-points, spin-polarised): 95 s on 16 vCPUs (Intel Xeon).", "HSE06 single point, 4 runs (spin-polarised, cell with vacuum): from 4.1 min (44 atoms, 6 k-points) to 15 min (66 atoms, 6 k-points) on 16 vCPUs (Intel Xeon), summing to 29 min.", "Together these used 46 vCPU-hours.", "These runs were for 4 cuts of its faces together."]}}